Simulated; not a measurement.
{"formula": "Mg2Co3Si", "space_group": "P6_3/mmc", "property": "altermagnetism and spin splitting", "method": {"name": "r²SCAN", "program": "dft", "known_error": "Its classing of a given order agreed with a second analysis for all 137 antiferromagnets in our tests, so it is as sure as the calculated order and structure."}, "notes": ["The remaining notes are on the crystal's structure and ground state.", "r²SCAN can give a metal moments that are too large, or that the real one lacks, and can choose the wrong order."], "values": {"is_altermagnet": false, "largest_spin_moment_within_a_sphere_μB": 1.64, "best_other_order_less_best_altermagnet_meV_per_magnetic_atom": -172}, "structure": {"cell": {"a": 4.872, "c": 7.718}, "sites": [["Mg", "4f", "1/3", "2/3", 0.0643], ["Co", "6h", 0.8291, 0.6582, 0.25], ["Si", "2a", 0, 0, 0]], "relaxed_in": "r²SCAN", "starting_structure": "a calculated one from the Alexandria database"}, "ground_state": {"method": "r²SCAN", "program": "dft", "energy_above_hull_meV_per_atom": 0, "magnetic_order": "antiferromagnetic"}, "notes_on_the_results": {"notes": ["In the calculated order, spins are parallel out to 2.50 Å, and opposed in all of the Co–Co pairs at 4.12 Å and in none at 4.22 Å. The real crystal's pattern can be another.", "It isn't an altermagnet, since an inversion takes one spin's atoms to the other's, which makes the two spins' bands the same at every k-point. Of the orders that were searched, the best altermagnet lies 172 meV per Co higher. That compares the best order of each sort on the structure and k-points of the search's rougher runs, and so leaves out what each gains by relaxing."]}}